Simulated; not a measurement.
{"formula": "In2O3", "crystal": "In2O3", "space_group": "Ia-3", "property": "how much a point defect lowers the lattice thermal conductivity", "of": {"defect": "C on O's site", "site": "48e (0.0954, 0.1402, 0.6321)", "charge": 4, "unpaired_electrons": 0, "guest's_distance_from_that_site_in_r²SCAN_Å": 2.17, "masses_amu": {"C": 12.0, "O": 16.0}, "1e20_per_cm3_as_percent_of_the_atoms": 0.13}, "series": ["Defects on O's site in In2O3, at a charge of +4, as scatterers of heat", "C on O's site in In2O3, at each charge, as a scatterer of heat", "C on O's site in different crystals, at a charge of +4, as a scatterer of heat"], "method": {"programs": "VASP 6.6.1 for the forces, phono3py 4.13 for three-phonon scattering and the Boltzmann equation, FourPhonon 1.3 for four-phonon scattering, and our own scripts for the sum over the three lowest branches, isotope scattering (by Tamura's formula), relaxations, force constants and T-matrix", "steps": ["The defect's spin and starting structure were taken from a separate search of ours in VASP, among several structures.", "It was relaxed in r²SCAN in supercells of 80 and 160 sites, and from r²SCAN's structure in HSE06 and in PBEsol in 80, each at that method's own lattice constants, in a uniform background charge. Its distances and stretching constants are given for the large supercell in r²SCAN, and for the small one in the other two.", "In each of those, force constants were calculated for the guest and its first neighbours, and for any far-moved or spin-bearing atoms and their neighbours, by moves of ±0.02 Å, with symmetry used for equivalent atoms. In r²SCAN's small supercell that was done for the nearest 26 atoms, out to about the second neighbours, and every method takes the outer ones' part from there. In r²SCAN's large supercell it was also done for 3 atoms at the ends of the bonds beyond those that the strain weakens most, and every method takes their part from there. HSE06 and PBEsol take the change from the small supercell to the large one from r²SCAN. Further out, to about 9 Å, the change in the force constants comes from the defect's strain and the pure crystal's third-order constants.", "Each phonon's rate of scattering is the T-matrix's, which holds to all orders for one defect in an endless crystal (after Mingo and others, 2010). It's averaged over the defect's orientations, multiplied by the concentration, and added to the phonon's other rates. A rate that is given for a frequency is a weighted mean over the phonons within about 12% of it, each scaled to it as the fourth power (or within about 20% and as the square, for the pure crystal's). So near a sharp resonance it can be far from the rate at that very frequency. Mass and bonds interfere, so their separate parts don't add up to the whole. A resonance here is a frequency at which one scattering channel's phase shift rises through an odd multiple of π/2, where that channel scatters as strongly as it can. It may be sharp or very broad, and is counted only if the shift goes on by at least 0.1π before it falls back. The shifts are found with the crystal's spectrum smoothed over about 0.2% of its highest frequency, so a resonance that needs a sharper feature of that spectrum, such as a flat band's edge, isn't counted. In 200 tests on coarser grids of frequencies and wavevectors, 96% gave the same result within 3%. In the others the lowest resonance moved by up to 60%, or was found on only one grid.", "The pure crystal was relaxed in each method, at 0 K and with no thermal expansion. HSE06's was relaxed in r²SCAN with the hybrid's change in the forces and stress added, as found in a supercell of 80 atoms.", "Its harmonic force constants come from moving each atom by ±0.02 Å, in r²SCAN in a supercell of 160 atoms. HSE06's and PBEsol's are those, plus the method's own difference from r²SCAN in 80 atoms. Each supercell has one k-point, away from Γ, and a cutoff of 420 eV. The dipoles' long-range part has VASP's Born charges in PBEsol, and the electronic permittivity in r²SCAN from our DFT code. It's multiplied by 1.06 in HSE06 and 0.88 in PBEsol, as fitted to their distant force constants.", "Its third- and fourth-order constants were fitted to the forces in small, randomly shaken supercells, in r²SCAN and in PBEsol. HSE06 has no fit of its own. It takes r²SCAN's, with the third order multiplied by 1.03, the ratio of the two methods' cubic forces in one shaken supercell.", "The conductivity is the lattice's alone, with three-phonon, four-phonon and natural isotope scattering, and is a mean over directions unless one is named. Relaxation times were summed over a mesh of 343 wavevectors, except in the three lowest branches, which our own script summed over 6,000 distinct ones that crowd towards Γ. There the three- and four-phonon rates are interpolated, with the three-phonon ones near Γ calculated on meshes two and four times as fine. For longer waves than were calculated, both are taken to fall as the square of the frequency. What the full solution of the Boltzmann equation adds to the relaxation times' result was taken from a mesh of 125 wavevectors, and the tunnelling between branches was added."], "known_error": "This method missed our pass mark against measurements at 300 K. For 11 impurities that give few free carriers, r²SCAN's added thermal resistivity is typically off by a factor of 1.6, either way, where the mark was 1.5. The worst three are off by 2.5 to 3, and the conductivity itself typically by 22%. Of 21 pairs of their samples that differ clearly, 15 are in the right order. A twelfth impurity gave no result. No oxide is in that check. It's much worse for dopants that give free carriers. For five in Si, 3C-SiC and GaN, the measured added resistivity is typically four times r²SCAN's, and can be far more, probably because the carriers' own scattering is left out. So these values aren't those of a crystal with that many free carriers. The change in the force constants is cut off beyond the nearest atoms, in every method alike. Against r²SCAN's own forces for a frozen sound wave, on ten dopants, that put the bonds' part of the scattering off by about 10% in the middle of the acoustic band, and by a typical factor of 1.5 (2.7 at worst) at the lowest frequencies tested, either way. Against published calculations of 12 defects, r²SCAN's added resistivity is within 40% for nine. For three shallow dopants it's about two to four times smaller than theirs, which we haven't explained."}, "results": {"r²SCAN": {"mean_conductivity_at_300_K_without_free_carriers_W_per_m_K": {"pure": 12.9, "1e17 per cm³": 12.9, "1e18 per cm³": 12.8, "1e19 per cm³": 11.9, "1e20 per cm³": 8.21, "1e21 per cm³": 3.76}, "defects_per_cm3_that_lower_it_by": {"a tenth": 1.4e+19, "half": 2.3e+20}, "with_1e20_defects_per_cm3": {"fall_at_300_K_percent": 36, "added_thermal_resistivity_at_300_K_m_K_per_kW": 44, "conductivity_at_300_K_with_part_of_the_scattering_W_per_m_K": {"the change of mass alone": 12.9, "the change of the bonds alone": 8.18}, "other_conductivities_W_per_m_K": {"at 200 K": {"pure": 22.4, "with_defects": 11.5}, "at 400 K": {"pure": 9.29, "with_defects": 6.6}, "at 600 K": {"pure": 6.12, "with_defects": 4.87}, "with boundaries that limit free paths to 20 nm, at 300 K": {"pure": 3.85, "with_defects": 2.94}, "with boundaries that limit free paths to 100 nm, at 300 K": {"pure": 6.41, "with_defects": 4.21}, "with boundaries that limit free paths to 1000 nm, at 300 K": {"pure": 10.1, "with_defects": 6.17}}, "below_which_half_of_the_heat_is_carried_by_relaxation_times_at_300_K": {"frequency_THz": {"pure": 1.6}, "free_path_nm": {"pure": 140}}, "mean_scattering_rates_of_phonons_at_300_K_per_ns": {"0.5 THz": {"by_the_defects": 0.31, "by_their_mass_alone": 1.9e-05, "by_their_bonds_alone": 0.31, "in_the_pure_crystal": 4.0}, "1 THz": {"by_the_defects": 5.1, "by_their_mass_alone": 0.00028, "by_their_bonds_alone": 5.1, "in_the_pure_crystal": 14}, "1.5 THz": {"by_the_defects": 29, "by_their_mass_alone": 0.0014, "by_their_bonds_alone": 29, "in_the_pure_crystal": 30}, "2 THz": {"by_the_defects": 110, "by_their_mass_alone": 0.0041, "by_their_bonds_alone": 110, "in_the_pure_crystal": 52}, "3 THz": {"by_the_defects": 170, "by_their_mass_alone": 0.015, "by_their_bonds_alone": 170, "in_the_pure_crystal": 110}, "4 THz": {"by_the_defects": 140, "by_their_mass_alone": 0.018, "by_their_bonds_alone": 140, "in_the_pure_crystal": 190}}}, "lowest_resonance": {"frequency_THz": 2.2}, "the_guest's_neighbours": [{"to": "1 O", "distance_Å": 1.29, "stretching_constant_eV_per_Å2": 39.2}, {"to": "1 O", "distance_Å": 1.3, "stretching_constant_eV_per_Å2": 34.6}, {"to": "1 In", "distance_Å": 2.29, "stretching_constant_eV_per_Å2": 7.0}, {"to": "1 In", "distance_Å": 2.66, "stretching_constant_eV_per_Å2": 4.7}, {"to": "1 In", "distance_Å": 2.92, "stretching_constant_eV_per_Å2": 3.2}, {"to": "1 In", "distance_Å": 3.12, "stretching_constant_eV_per_Å2": -0.1}, {"to": "1 In", "distance_Å": 4.6, "stretching_constant_eV_per_Å2": 0.2}], "O's_neighbours_in_the_pure_crystal": [{"to": "1 In", "distance_Å": 2.14, "stretching_constant_eV_per_Å2": 6.1}, {"to": "1 In", "distance_Å": 2.19, "stretching_constant_eV_per_Å2": 4.3}, {"to": "1 In", "distance_Å": 2.21, "stretching_constant_eV_per_Å2": 3.6}, {"to": "1 In", "stretching_constant_eV_per_Å2": 3.3}], "principal_stiffnesses_against_moving_that_atom_alone_eV_per_Å2": {"C": [45.9, 55.1], "O in the pure crystal": [8.9, 9.8, 16.5]}}, "HSE06": {"mean_conductivity_at_300_K_without_free_carriers_W_per_m_K": {"pure": 12.3, "1e17 per cm³": 12.3, "1e18 per cm³": 12.2, "1e19 per cm³": 11.5, "1e20 per cm³": 8.35, "1e21 per cm³": 3.96}, "defects_per_cm3_that_lower_it_by": {"a tenth": 1.8e+19, "half": 2.9e+20}, "with_1e20_defects_per_cm3": {"fall_at_300_K_percent": 32, "added_thermal_resistivity_at_300_K_m_K_per_kW": 38, "conductivity_at_300_K_with_part_of_the_scattering_W_per_m_K": {"the change of mass alone": 12.3, "the change of the bonds alone": 8.32}, "other_conductivities_W_per_m_K": {"at 200 K": {"pure": 21.1, "with_defects": 11.8}, "at 400 K": {"pure": 8.93, "with_defects": 6.68}, "at 600 K": {"pure": 5.99, "with_defects": 4.94}, "with boundaries that limit free paths to 20 nm, at 300 K": {"pure": 3.85, "with_defects": 2.99}, "with boundaries that limit free paths to 100 nm, at 300 K": {"pure": 6.29, "with_defects": 4.33}, "with boundaries that limit free paths to 1000 nm, at 300 K": {"pure": 9.77, "with_defects": 6.36}}, "below_which_half_of_the_heat_is_carried_by_relaxation_times_at_300_K": {"frequency_THz": {"pure": 1.6}, "free_path_nm": {"pure": 130}}, "mean_scattering_rates_of_phonons_at_300_K_per_ns": {"0.5 THz": {"by_the_defects": 0.25, "by_their_mass_alone": 1.7e-05, "by_their_bonds_alone": 0.25, "in_the_pure_crystal": 4.2}, "1 THz": {"by_the_defects": 4.1, "by_their_mass_alone": 0.00026, "by_their_bonds_alone": 4.1, "in_the_pure_crystal": 14}, "1.5 THz": {"by_the_defects": 22, "by_their_mass_alone": 0.0013, "by_their_bonds_alone": 22, "in_the_pure_crystal": 32}, "2 THz": {"by_the_defects": 77, "by_their_mass_alone": 0.0038, "by_their_bonds_alone": 79, "in_the_pure_crystal": 55}, "3 THz": {"by_the_defects": 170, "by_their_mass_alone": 0.014, "by_their_bonds_alone": 170, "in_the_pure_crystal": 120}, "4 THz": {"by_the_defects": 150, "by_their_mass_alone": 0.017, "by_their_bonds_alone": 150, "in_the_pure_crystal": 210}}}, "lowest_resonance": {"frequency_THz": 2.3}, "the_guest's_neighbours": [{"to": "1 O", "distance_Å": 1.27, "stretching_constant_eV_per_Å2": 45.0}, {"to": "1 O", "distance_Å": 1.29, "stretching_constant_eV_per_Å2": 38.1}, {"to": "1 In"}, {"to": "1 In", "distance_Å": 2.63, "stretching_constant_eV_per_Å2": 4.8}, {"to": "1 In", "distance_Å": 2.98, "stretching_constant_eV_per_Å2": 3.4}, {"to": "1 In", "distance_Å": 3.19, "stretching_constant_eV_per_Å2": 0.0}, {"to": "1 In", "distance_Å": 4.59, "stretching_constant_eV_per_Å2": 0.2}], "O's_neighbours_in_the_pure_crystal": [{"to": "1 In", "distance_Å": 2.13, "stretching_constant_eV_per_Å2": 5.9}, {"to": "1 In", "distance_Å": 2.18, "stretching_constant_eV_per_Å2": 4.2}, {"to": "1 In", "distance_Å": 2.21, "stretching_constant_eV_per_Å2": 3.4}, {"to": "1 In", "distance_Å": 2.22, "stretching_constant_eV_per_Å2": 3.3}], "principal_stiffnesses_against_moving_that_atom_alone_eV_per_Å2": {"C": [8.7, 50.5, 60.9], "O in the pure crystal": [9.1, 10.1, 16.7]}}, "PBEsol": {"mean_conductivity_at_300_K_without_free_carriers_W_per_m_K": {"pure": 12.2, "1e17 per cm³": 12.2, "1e18 per cm³": 12.1, "1e19 per cm³": 11.3, "1e21 per cm³": 3.67}, "defects_per_cm3_that_lower_it_by": {"a tenth": 1.5e+19, "half": 2.4e+20}, "with_1e20_defects_per_cm3": {"fall_at_300_K_percent": 35, "added_thermal_resistivity_at_300_K_m_K_per_kW": 45, "conductivity_at_300_K_with_part_of_the_scattering_W_per_m_K": {"the change of mass alone": 12.2, "the change of the bonds alone": 7.87}, "other_conductivities_W_per_m_K": {"at 200 K": {"pure": 21.1, "with_defects": 11.1}, "at 400 K": {"pure": 8.81, "with_defects": 6.33}, "at 600 K": {"pure": 5.85, "with_defects": 4.69}, "with boundaries that limit free paths to 20 nm, at 300 K": {"pure": 3.67, "with_defects": 2.82}, "with boundaries that limit free paths to 100 nm, at 300 K": {"pure": 6.1, "with_defects": 4.06}, "with boundaries that limit free paths to 1000 nm, at 300 K": {"pure": 9.62, "with_defects": 5.94}}, "below_which_half_of_the_heat_is_carried_by_relaxation_times_at_300_K": {"frequency_THz": {"pure": 1.5}, "free_path_nm": {"pure": 130}}, "mean_scattering_rates_of_phonons_at_300_K_per_ns": {"0.5 THz": {"by_the_defects": 0.33, "by_their_mass_alone": 2e-05, "by_their_bonds_alone": 0.33, "in_the_pure_crystal": 4.2}, "1 THz": {"by_the_defects": 5.4, "by_their_mass_alone": 0.00031, "by_their_bonds_alone": 5.5, "in_the_pure_crystal": 14}, "1.5 THz": {"by_the_defects": 31, "by_their_mass_alone": 0.0015, "by_their_bonds_alone": 32, "in_the_pure_crystal": 31}, "2 THz": {"by_the_defects": 120, "by_their_mass_alone": 0.0046, "by_their_bonds_alone": 120, "in_the_pure_crystal": 56}, "3 THz": {"by_the_defects": 160, "by_their_mass_alone": 0.015, "by_their_bonds_alone": 160, "in_the_pure_crystal": 120}, "4 THz": {"by_the_defects": 140, "by_their_mass_alone": 0.018, "by_their_bonds_alone": 140, "in_the_pure_crystal": 190}}}, "lowest_resonance": {"frequency_THz": 2.1}, "the_guest's_neighbours": [{"to": "1 O", "distance_Å": 1.28, "stretching_constant_eV_per_Å2": 41.4}, {"to": "1 O", "distance_Å": 1.3, "stretching_constant_eV_per_Å2": 35.2}, {"to": "1 In"}, {"to": "1 In", "distance_Å": 2.64, "stretching_constant_eV_per_Å2": 4.7}, {"to": "1 In", "distance_Å": 3.0, "stretching_constant_eV_per_Å2": 3.1}, {"to": "1 In", "distance_Å": 3.17, "stretching_constant_eV_per_Å2": -0.1}, {"to": "1 In", "distance_Å": 4.58, "stretching_constant_eV_per_Å2": 0.2}], "O's_neighbours_in_the_pure_crystal": [{"to": "1 In", "distance_Å": 2.14, "stretching_constant_eV_per_Å2": 5.8}, {"to": "1 In", "distance_Å": 2.19, "stretching_constant_eV_per_Å2": 4.2}, {"to": "1 In", "distance_Å": 2.21, "stretching_constant_eV_per_Å2": 3.5}, {"to": "1 In", "stretching_constant_eV_per_Å2": 3.3}], "principal_stiffnesses_against_moving_that_atom_alone_eV_per_Å2": {"C": [7.5, 45.4, 56.0], "O in the pure crystal": [8.4, 9.3, 15.6]}}}, "structure": {"host": {"cell_in_Å": {"r²SCAN": {"a": 10.176}, "HSE06": {"a": 10.151}, "PBEsol": {"a": 10.17}}, "sites_in_r²SCAN": [["In", "8a", 0.0, 0.0, 0.0], ["In", "24d", 0.2838, 0.0, 0.25], ["O", "48e", 0.0954, 0.1402, 0.6321]], "starting_structure": "a measured one from the Crystallography Open Database"}, "the_guest's_place_in_r²SCAN_as_fractions_of_the_cell": [0.927, 0.021, 0.685], "nearby_atoms_in_r²SCAN_in_Å_from_the_guest_with_x_along_a_and_y_in_the_plane_of_a_and_b": [["C", 0.0, 0.0, 0.0], ["O", -0.44, 0.76, 0.94], ["O", -0.64, -1.14, -0.06], ["In", 0.89, -0.28, -2.09], ["In", -2.55, -0.25, 0.7], ["O", 2.14, -1.57, -0.89], ["In", 0.83, 2.6, 1.05], ["O", 1.73, -1.64, 1.87], ["In", 0.87, -2.93, 0.38], ["O", 2.09, 1.16, 1.99], ["In", 3.03, -0.34, 0.68], ["O", -0.63, 1.1, -2.85], ["O", -2.94, 1.09, -0.93], ["In", 0.87, -0.25, 3.27], ["O", -0.1, 3.39, -0.59], ["O", -0.25, -1.67, -3.15], ["In", -1.85, -2.48, -1.94]]}, "notes": {"on all the methods": ["These values are for this defect alone, spread at random, with no clusters or precipitates. The higher concentrations may be far more than the crystal can dissolve.", "A charged defect comes with free carriers or with other defects that balance its charge, and their own scattering is left out, as is any heat that carriers conduct. For a shallow dopant, the free carriers can scatter more than the dopant does.", "The charge's pull on the ions is included only within the supercell. In 16 tests in r²SCAN, carrying it on to 11 Å by Coulomb's law typically raised the added resistivity by about 10% (from −4 to +21%), so it's probably a little low here, unless other charges screen that pull. The rates at the lowest frequencies typically rose by half, and at most nearly threefold, while some others fell. In 56 more tests it moved the lowest resonance by over 10% in about a tenth, and at most by a factor of two.", "In r²SCAN the guest has moved 2.2 Å off the site of the O that it replaces, so it isn't a plain substitution, and is more like an interstitial beside a vacancy.", "Spin–orbit coupling is left out.", "In r²SCAN, the added resistivity at 1e20 per cm³ changes by 3.6% without the finest mesh of wavevectors, by relaxation times, and by 27% if the second neighbours' own force constants come from the strain alone. So the change in the bonds reaches far, and some of it probably lies beyond the atoms that were moved.", "The pure crystal's own force constants and scattering rates were calculated once beforehand, in 3,267 core-hours, which the runs below leave out.", "VASP prints its BRMIX warning once in a charged cell's first, rough run, since that starts from neutral atoms' density. That one is harmless."], "on r²SCAN": ["An atom beside the defect is held so loosely that it would move by 0.18 Å (root mean square) along its softest direction at 300 K, against 0.07 Å in the pure crystal. Harmonic force constants describe that poorly, so these values are rough."], "on HSE06": ["An atom beside the defect is held so loosely that it would move by 0.16 Å (root mean square) along its softest direction at 300 K, against 0.07 Å in the pure crystal. Harmonic force constants describe that poorly, so these values are rough."], "on PBEsol": ["An atom beside the defect is held so loosely that it would move by 0.18 Å (root mean square) along its softest direction at 300 K, against 0.08 Å in the pure crystal. Harmonic force constants describe that poorly, so these values are rough."]}, "run_times": ["r²SCAN relaxation in VASP, 3 runs (80 atoms): 817 to 1,675 s each on 16 vCPUs (AMD EPYC, Intel Xeon).", "r²SCAN force constants in VASP, 9 runs (80 atoms): 1,246 to 2,848 s each on 16 vCPUs (AMD EPYC, Intel Xeon).", "the change in the force constants, and the supercell's stability, 10 runs: 2 to 3 s each on 4 vCPUs (AMD EPYC, Intel Xeon).", "r²SCAN relaxation in VASP, 2 runs (160 atoms): 1,625 to 1,838 s each on 32 vCPUs (AMD EPYC).", "r²SCAN force constants in VASP, 19 runs (160 atoms): 2,117 to 5,448 s each on 32 vCPUs (AMD EPYC, Intel Xeon).", "the T-matrix, and the Boltzmann equation in phono3py, 3 runs: 323 to 327 s each on 16 vCPUs (Intel Xeon).", "the scattering's phase shifts, for any resonances, 3 runs: 105 to 134 s each on 16 vCPUs (AMD EPYC, Intel Xeon).", "HSE06 relaxation in VASP (80 atoms): 1,108 s on 32 vCPUs (Intel Xeon).", "HSE06 force constants in VASP, 16 runs (80 atoms): 1,659 to 2,336 s each on 32 vCPUs (AMD EPYC).", "PBEsol relaxation in VASP (80 atoms): 534 s on 16 vCPUs (AMD EPYC).", "PBEsol force constants in VASP, 3 runs (80 atoms): 767 to 1,820 s each on 16 vCPUs (AMD EPYC, Intel Xeon)."]}